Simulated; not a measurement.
{"property": "migration barrier of a dopant or an impurity", "host": "GaP", "host_structure": "zinc-blende", "guest": "Sb", "defect": "interstitial Sb", "charge": 1, "unpaired_electrons": 0, "choice_of_charge": "A rough first look in r²SCAN tried the charges +3, +1, 0 and −1. This one was taken as the lowest of those over part of the gap. It needn't be the stable one at a given Fermi level.", "definition": "The highest point of the lowest path that was found on which the guest can travel without end in at least one direction, counted from the defect's lowest form (a form is a relaxed local minimum), at a fixed charge and spin. As for diffusion in equilibrium, the path needn't pass through that form, though a guest that starts there has to get out of it first. The guest may take a host atom's site while that atom stays beside it (within 3.3 Å for the lowest form, unless the path has a lower one, and about 4.7 Å on the way, or 0.3 Å more in the larger cell). It leaves out the energy to form the defect, and any trapping at others.", "method": "Plane-wave PAW DFT in our DFT code, on the host's r²SCAN lattice, with the supercell fixed and all atoms free. Forms were relaxed from many starts and joined by climbing-image elastic bands, in r²SCAN at 420 eV, in 64 sites with 2×2×2 k-points. The search then went on from its low forms and hops in 216 sites with one mean-value k-point. In all it took 218 relaxations and 131 bands in r²SCAN. r²SCAN's barrier is from single points on the deciding structures, at 520 eV with 2×2×2 k-points. HSE06's adds to each of those the change from r²SCAN to HSE06 in the 64-site cell, where both relaxed the forms and the bands. HSE06 had no search of its own. The barrier has no spin polarisation. Single points at 420 eV, with the searches' k-points, then tested the lowest form and the highest saddle against r²SCAN's triplet and, if that lay under 2.5 eV above, against a start with opposite spins. Warnings about magnetism can come from those. A charged cell has a uniform background, and no correction, which would nearly cancel in a barrier. There is no zero-point, thermal, spin–orbit or added dispersion term.", "known_errors": "Against measured barriers of interstitials, r²SCAN missed 13 in covalent semiconductors, mostly silicon, by 0.11 eV on average (at worst 0.75 too low); 5 of H, Li and He in TiO₂, SnO₂ and In₂O₃ by 0.42 eV on average (at worst 1.15 too low); and 10 loosely measured ones, most in nitrides, by 0.43 eV on average (at worst 1.15 too low). HSE06 did about as well. None was of a halogen or in HfO₂, ZrO₂ or Al₂O₃, and a measured barrier can include trapping or be along a harder direction. The search can miss a lower form or path. A second one, with other random starts and twice the effort, moved 3 of 97 barriers by over 0.1 eV. VASP, on the same structures, came within 0.02 eV of 18 r²SCAN barriers of closed-shell defects in hosts with a gap, on average, and 0.11 at worst.", "migration_barrier_eV": {"r2SCAN": 1.25, "HSE06": 1.25}, "r2SCAN_barrier_is_for_travel": "in all three dimensions", "directions": {"about": "These are r²SCAN's as relaxed, and those by extent count from form A. Directions and planes are in the conventional cell, and stand for their equivalents, which together may span more dimensions than one path does. All but the lowest had a lighter search, and so are upper bounds.", "r2SCAN_barriers_by_extent_of_travel_eV": {"in all three dimensions": 1.26}, "if_it_never_rests_on_a_host_site": {"r2SCAN_barrier_eV": 0.84, "from_a_form_whose_r2SCAN_energy_is_eV": 0.78, "which_is": "Sb between the sites. Nearest to the guest are 1 Ga at 2.44 Å, 2 P at 2.48 Å and 2 Ga at 3.02 Å."}}, "path": {"about": "Structures and energies here are r²SCAN's as relaxed, before the final single points, and energies count from form A. A letter stands for all of a form's copies by symmetry, and a hop may be taken either way. Up to five of the lowest forms are listed, with those on the path. Other atoms than those named may lie well off their sites.", "forms": {"A": {"r2SCAN_energy_eV": 0.0, "is": "Sb on a site of P, with a displaced P atom 2.5 Å from it. Nearest to the guest are 1 P at 2.52 Å, 3 Ga at 2.57 to 2.65 Å and 1 Ga at 3.05 Å."}, "B": {"r2SCAN_energy_eV": 0.07, "is": "Sb on a site of P, with a displaced P atom 3.6 Å from it. Nearest to the guest are 4 Ga at 2.55 to 2.57 Å."}, "C": {"r2SCAN_energy_eV": 0.14, "is": "Sb on a site of P, with a displaced P atom 3.2 Å from it. Nearest to the guest are 4 Ga at 2.55 to 2.57 Å."}, "D": {"r2SCAN_energy_eV": 0.4, "is": "Sb on a site of P, with a displaced P atom 2.7 Å from it. Nearest to the guest are 4 Ga at 2.59 to 2.69 Å and 1 P at 2.68 Å."}, "E": {"r2SCAN_energy_eV": 0.53, "is": "Sb on a site of P, with a displaced P atom 2.6 Å from it. Nearest to the guest are 4 Ga at 2.57 to 2.70 Å and 1 P at 2.57 Å."}, "F": {"r2SCAN_energy_eV": 0.55, "is": "Sb 0.5 Å from a site of P, with a displaced P atom 3.3 Å from it. Nearest to the guest are 4 Ga at 2.49 to 2.58 Å."}, "G": {"r2SCAN_energy_eV": 0.78, "is": "Sb between the sites. Nearest to the guest are 1 Ga at 2.44 Å, 2 P at 2.48 Å and 2 Ga at 3.02 Å."}}, "hops": [{"hop": 1, "between": ["G", "A"], "largest_moves": "P by 2.3 Å, Sb by 2.1 Å and Ga by 1.0 Å", "r2SCAN_energies_along_it_eV": [0.8, 0.93, 1.15, 1.26, 1.01, 0.59, 0.36, 0.0], "is_the_highest": true}, {"hop": 2, "between": ["A", "C"], "largest_moves": "P by 1.3 Å", "r2SCAN_energies_along_it_eV": [0.05, 0.13, 0.37, 0.53, 0.46, 0.13]}, {"hop": 3, "between": ["A", "B"], "largest_moves": "P by 1.4 Å", "r2SCAN_energies_along_it_eV": [0.01, 0.24, 0.53, 0.49, 0.58, 0.66, 0.43, 0.07]}, {"hop": 4, "between": ["B", "F"], "largest_moves": "P by 1.4 Å and Sb by 0.6 Å", "r2SCAN_energies_along_it_eV": [0.05, 0.39, 0.69, 0.83, 0.56]}, {"hop": 5, "between": ["A", "A"], "largest_moves": "P by 1.7 Å", "r2SCAN_energies_along_it_eV": [0.01, 0.28, 0.9, 0.25, 0.03]}], "a_sequence_of_hops_that_repeats": [1, 1, 2, 2, 3, 4, 4, 3, 5], "at_the_highest_saddle": "Nearest to the guest are 1 P at 2.39 Å and 2 Ga at 2.47 to 2.66 Å."}, "r2SCAN_as_relaxed_by_sites_in_the_supercell_eV": {"64": 1.22, "216": 1.26, "64, for the larger cell's form and saddle": 1.22}, "structures": {"about": "The cells are the host's r²SCAN ones. The atoms are those within 4.5 Å of the guest, in Å from it, as r²SCAN relaxed them. The saddle needn't lie beside the lowest form.", "space_group": "F-43m (216)", "conventional_cell_ang": [[5.451, 0.0, 0.0], [0.0, 5.451, 0.0], [0.0, 0.0, 5.451]], "supercell_ang": [[0.0, -16.353, 0.0], [-16.353, 0.0, 0.0], [0.0, 0.0, -16.353]], "lowest_form": ["Sb 0.00 0.00 0.00", "P -0.41 2.27 -1.01", "Ga 1.41 -1.50 -1.53", "Ga 1.43 1.50 1.55", "Ga -1.71 -1.39 1.47", "Ga -2.41 1.38 -1.25", "P 2.65 -2.73 0.02", "P -0.15 -2.66 2.73", "P 2.71 0.01 -2.76", "P 2.68 2.81 0.03", "P -0.12 -2.76 -2.75", "P 2.69 0.02 2.83", "P -0.12 2.77 2.77", "P -2.92 -2.75 0.01", "P -2.94 0.05 2.82", "P 0.27 2.92 -2.93", "P -3.06 -0.11 -2.80", "P -3.25 2.83 0.28", "Ga 3.98 -1.33 1.39", "Ga 4.00 1.40 -1.33", "Ga 1.22 -4.05 1.37", "Ga 1.23 -1.32 4.12"], "highest_saddle": ["Sb 0.00 0.00 0.00", "P 0.83 2.10 -0.77", "Ga -1.73 -0.35 1.72", "Ga 1.88 -0.32 -1.85", "P 0.14 -1.54 2.68", "P -2.68 -1.57 -0.11", "P 0.20 -1.53 -2.98", "P 3.01 -1.53 -0.17", "Ga -1.17 -2.83 -1.50", "Ga 1.54 -2.83 1.20", "Ga -1.25 2.82 -1.59", "Ga 1.64 2.84 1.29", "P -2.52 1.26 -2.84", "P 2.88 1.27 2.55", "P -2.74 1.37 2.77", "P 0.18 -4.19 -0.15", "Ga -3.93 -0.08 -1.49", "Ga 1.52 -0.07 3.95", "Ga -1.17 -0.08 -4.26", "Ga 4.29 -0.08 1.20", "P 3.04 1.31 -3.00"]}, "warnings_in_any_run_including_those_set_aside": {"cutoff_below_recommended": "The cutoff of 420 eV is below the recommended 500 eV.", "neb_end_point": "The last end point has a residual force of 0.0545 eV/Å, so the barrier from this end point is underestimated.", "lost_moment": "An atom or the cell lost its initial magnetic moment."}, "run_times": ["a first look at one charge, with several r²SCAN relaxations side by side, in our DFT code (65 atoms): 461 s on 16 vCPUs (AMD EPYC).", "a stretch of the search, which is many r²SCAN relaxations and elastic bands, in our DFT code, 11 runs (65 to 217 atoms): 3,186 to 7,001 s each on 16 vCPUs (AMD EPYC, Intel Xeon).", "r²SCAN single point, in our DFT code, 2 runs (65 atoms): 45 to 48 s each on 16 vCPUs (AMD EPYC).", "r²SCAN single point, at the higher cutoff and on the finer mesh, in our DFT code, 4 runs (217 atoms): 204 to 334 s each on 16 vCPUs (AMD EPYC).", "relaxations in r²SCAN and then in HSE06, in our DFT code, 3 runs (65 atoms): 129 to 180 s each on 16 vCPUs (AMD EPYC).", "elastic bands in r²SCAN and then in HSE06, with their ends' relaxations, in our DFT code (65 atoms): 1,135 s on 16 vCPUs (AMD EPYC).", "HSE06 single point, in our DFT code (65 atoms): 113 s on 16 vCPUs (AMD EPYC).", "r²SCAN single points that test a closed shell against spin-polarised states, in our DFT code (217 atoms): 664 s on 16 vCPUs (AMD EPYC).", "r²SCAN and HSE06 single points that test a closed shell against spin-polarised states, in our DFT code, 2 runs (65 atoms): 797 to 870 s each on 16 vCPUs (AMD EPYC)."]}